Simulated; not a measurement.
{"formula": "Bi2IrSe4Cl", "space_group": "C2/m", "property": "orbital make-up of the electronic states", "method": {"name": "r²SCAN+rVV10, with Löwdin's projections of the states", "program": "our DFT code", "known_error": "In our tests on 61 crystals, our DFT code and VASP agreed within 0.05 eV on a centre and 1 point on a share nine times in ten, but another choice of orbitals often changes a share by 10 to 60% of itself, and typically moves a centre by 0.1 eV, or by 0.3 for an early metal's d and 0.7 for a metal's p."}, "notes": ["Our DFT code projects the states on free atoms' orbitals, made orthogonal by Löwdin's method, and our own script averages over energy, so counts and shares are approximate.", "A shell's centre is the mean energy of the middle 80% of its filled states, over all its element's atoms, and its marks are the means around their 10% and 90% points. Its count includes its share of the bonds, so a formally empty shell has one too.", "The shares of the highest filled and the lowest empty state are means over any states that are degenerate with them. Those within 0.3 eV can differ, since a flatter band nearby can outweigh that state.", "The rest of the states lies in shells that aren't named, such as most elements' outer s, or in no orbital, as between the atoms. Most metals' empty p shells aren't projected on, so their neighbours' counts and shares take in part of that weight.", "These states are calculated without spin–orbit coupling, which would split Bi 6p, Ir 5d and Se 4p.", "The remaining notes are on the crystal's structure and ground state.", "Without spin–orbit coupling, the gap in r²SCAN+rVV10 of a compound of Pb, Bi or Po can be far wider than the real one, as it is in PbTe and Bi₂Te₃."], "caution": "The crystal's structure or ground state is in some doubt; see the notes after the results.", "structure": {"cell": {"a": 12.243, "b": 3.929, "c": 8.735, "beta": 114.74}, "sites": [["Bi", "4i", 0.195, 0, 0.7188], ["Ir", "2a", 0, 0, 0], ["Se", "4i", 0.1515, 0, 0.3026], ["Se", "4i", 0.3853, 0, 0.0441], ["Cl", "2d", 0, 0.5, 0.5]], "relaxed_in": "r²SCAN+rVV10", "starting_structure": "a calculated one, made by putting other elements into a structure from the Materials Project or the Crystallography Open Database and relaxing it with the learned potential PET-OMat"}, "values": {"filled_shells": {"Bi 6s": {"electrons_per_atom": 1.9, "centre_eV": -10.37, "lower_mark_eV": -13.9, "upper_mark_eV": -4.5}, "Bi 6p": {"electrons_per_atom": 2.3, "centre_eV": null, "lower_mark_eV": null, "upper_mark_eV": -0.9}, "Ir 5d": {"electrons_per_atom": 7.7, "centre_eV": -2.38, "lower_mark_eV": -4.8, "upper_mark_eV": -0.4}, "Se 4p": {"electrons_per_atom": 4.4, "centre_eV": -3.02, "lower_mark_eV": -5.7, "upper_mark_eV": -0.7}, "Cl 3p": {"electrons_per_atom": 5.5, "centre_eV": -2.94, "lower_mark_eV": -4.7, "upper_mark_eV": -1.3}}, "shares_within_0.3_eV_of_the_valence_band_top_percent": {"Ir 5d": 40, "Se 4p": 32, "Bi 6p": 12, "Cl 3p": 10, "Bi 6s": 4, "the rest": 2}, "shares_within_0.3_eV_of_the_conduction_band_bottom_percent": {"Ir 5d": 36, "Bi 6p": 33, "Se 4p": 15, "the rest": 16}, "shares_of_the_highest_filled_state_percent": {"Ir 5d": 41, "Se 4p": 28, "Bi 6p": 13, "Cl 3p": 11, "Bi 6s": 5, "the rest": 2}, "shares_of_the_lowest_empty_state_percent": {"Ir 5d": 42, "Bi 6p": 34, "Se 4p": 5, "the rest": 19}}, "ground_state": {"method": "r²SCAN+rVV10", "program": "our DFT code", "energy_above_hull_meV_per_atom": 37, "magnetic_order": "none"}, "notes_on_the_results": {"notes": ["Part of Bi 6p lies far down, among the s bands, which pull its lower mark down to −11.5 eV, and can pull its centre too, which comes out at −4.01 eV, so neither is given as a value.", "Energies are from the valence-band top, and states are counted down to −12 eV, or −17 for Bi 6s, Bi 6p, Se 4p and Cl 3p. A shell may have gaps between its marks, so its centre is a mean and needn't be a level. Weight in a distant band can pull a mark far out, and the centre too.", "The remaining notes are on the crystal's structure and ground state.", "The crystal's relaxation moved far from the starting structure."]}, "run_times": {"this_property": ["Our DFT code, r²SCAN+rVV10 single point with density of states (8 atoms, 8×8×8 k-mesh, 16×16×16 k-mesh for the density of states): 93 s on 16 vCPUs (Intel Xeon)."]}}